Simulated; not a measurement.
{"formula": "Ti11O14", "space_group": "P-1", "property": "electric field gradients and quadrupole couplings", "method": {"name": "r²SCAN+U (U = 1.4 eV on Ti)", "program": "dft", "known_error": "In our tests on 74 crystals, none a known magnet or with a U, 83 quadrupole couplings lay typically 10% from the measured ones, but small ones can be far off, and in four salts with nearly degenerate d orbitals Fe's Mössbauer splittings were mostly 1.6 to 3 times too large."}, "notes": ["The gradients are for atoms at rest. Vzz is the tensor's principal value of largest size. A coupling is the size of eQVzz/h, for the isotope's tabulated quadrupole moment Q (Stone, IAEA, INDC(NDS)-0833, 2021). A site's number counts its element's sites in the structure's order.", "The gradients are those of the magnetic state, whose order, uneven filling of the orbitals or slight distortion can give a site a gradient or an asymmetry that the structure's symmetry forbids. Where it makes a site's atoms differ, the largest is given. An NQR line leaves out the hyperfine field of that order, which would split it.", "The remaining notes are on the crystal's structure and ground state.", "r²SCAN+U can choose the wrong magnetic order, or give one to a crystal that really has none.", "A U can give moments to a compound with one d electron that really has none, as it does the metal SrVO₃, and VO₂, whose ions really pair.", "With a U, an order of the d orbitals can distort a crystal far more than it really does."], "caution": "The crystal's structure or ground state is in some doubt; see the notes after the results.", "structure": {"cell": {"a": 5.144, "b": 5.173, "c": 10.763, "alpha": 85.24, "beta": 77, "gamma": 70.31}, "sites": [["Ti", "1a", 0, 0, 0], ["Ti", "2i", 0.0715, 0.4933, 0.8516], ["Ti", "2i", 0.2014, 0.5098, 0.5824], ["Ti", "2i", 0.2657, 0.0027, 0.4309], ["Ti", "2i", 0.3749, 0.4924, 0.2697], ["Ti", "2i", 0.4378, 0.0041, 0.1363], ["O", "2i", 0.0465, 0.7339, 0.4247], ["O", "2i", 0.1168, 0.2398, 0.2858], ["O", "2i", 0.1786, 0.7467, 0.1399], ["O", "2i", 0.2352, 0.2533, 0.0024], ["O", "2i", 0.3005, 0.753, 0.8628], ["O", "2i", 0.4055, 0.2369, 0.7183], ["O", "2i", 0.4847, 0.74, 0.5607]], "relaxed_in": "r²SCAN+U (U = 1.4 eV on Ti)", "starting_structure": "a calculated one from the Materials Project"}, "values": {"sites": {"Ti1": {"Vzz_1e21_V_per_m2": 4.87, "asymmetry": 0.46, "Vzz_axis": "towards a neighbouring O", "isotope": "49Ti", "quadrupole_coupling_size_MHz": 29.1, "highest_NQR_line_MHz": 6.09}, "Ti2": {"Vzz_1e21_V_per_m2": 3.77, "asymmetry": 0.12, "Vzz_axis": "towards a neighbouring O", "isotope": "49Ti", "quadrupole_coupling_size_MHz": 22.5, "highest_NQR_line_MHz": 4.81}, "Ti3": {"Vzz_1e21_V_per_m2": -4.81, "asymmetry": 0.45, "Vzz_axis": "towards a neighbouring O", "isotope": "49Ti", "quadrupole_coupling_size_MHz": 28.7, "highest_NQR_line_MHz": 6.03}, "Ti4": {"Vzz_1e21_V_per_m2": 4.08, "asymmetry": 0.25, "Vzz_axis": "towards a neighbouring O", "isotope": "49Ti", "quadrupole_coupling_size_MHz": 24.3, "highest_NQR_line_MHz": 5.18}, "Ti5": {"Vzz_1e21_V_per_m2": -6.41, "asymmetry": 0.08, "Vzz_axis": "towards a neighbouring O", "isotope": "49Ti", "quadrupole_coupling_size_MHz": 38.3, "highest_NQR_line_MHz": 8.2}, "Ti6": {"Vzz_1e21_V_per_m2": -3.3, "asymmetry": 0.49, "Vzz_axis": "towards a neighbouring O", "isotope": "49Ti", "quadrupole_coupling_size_MHz": 19.7, "highest_NQR_line_MHz": 4.12}, "O1": {"Vzz_1e21_V_per_m2": 1.68, "asymmetry": 0.52, "isotope": "17O", "quadrupole_coupling_size_MHz": 1.04, "highest_NQR_line_MHz": 0.297}, "O2": {"Vzz_1e21_V_per_m2": -0.94, "asymmetry": 0.15, "isotope": "17O", "quadrupole_coupling_size_MHz": 0.579, "highest_NQR_line_MHz": 0.173}, "O3": {"Vzz_1e21_V_per_m2": -4.75, "asymmetry": 0.17, "isotope": "17O", "quadrupole_coupling_size_MHz": 2.94, "highest_NQR_line_MHz": 0.878}, "O4": {"Vzz_1e21_V_per_m2": -1.88, "asymmetry": 0.77, "isotope": "17O", "quadrupole_coupling_size_MHz": 1.16, "highest_NQR_line_MHz": 0.319}, "O5": {"Vzz_1e21_V_per_m2": -4.22, "asymmetry": 0.21, "isotope": "17O", "quadrupole_coupling_size_MHz": 2.61, "highest_NQR_line_MHz": 0.777}, "O6": {"Vzz_1e21_V_per_m2": -1.7, "asymmetry": 0.71, "isotope": "17O", "quadrupole_coupling_size_MHz": 1.05, "highest_NQR_line_MHz": 0.291}, "O7": {"Vzz_1e21_V_per_m2": -2.22, "asymmetry": 0.42, "isotope": "17O", "quadrupole_coupling_size_MHz": 1.38, "highest_NQR_line_MHz": 0.399}}}, "ground_state": {"method": "r²SCAN+U", "program": "dft", "energy_above_hull_meV_per_atom": 43, "magnetic_order": "antiferromagnetic"}, "notes_on_the_results": {"notes": ["The remaining notes are on the crystal's structure and ground state.", "The crystal's relaxation began in space group C2/m with 25 atoms in the primitive cell, and didn't keep that symmetry.", "The lowest calculated mixture of competing phases rests on the fitted energy of Ti, with which that metal's compounds are usually off by 0.1 eV for each of its atoms, and seldom by over 0.3. Alloys and other metal-rich compounds of Ti are left out in r²SCAN+U, and one of them might lower the mixture.", "Against the structure on which the magnetic orders were first compared, the lowest one's relaxation shifts atoms by up to 0.13 Å.", "The electrons with a U may settle in several states, and this is the lowest that a search found in this cell."]}, "run_times": {"this_property": ["r²SCAN+U single point with electric field gradients (50 atoms, 84 k-points, spin-polarised): 3.5 min on 16 vCPUs (AMD EPYC)."]}}